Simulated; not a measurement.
{"formula": "LaAs2P3", "space_group": "P2_1/m", "property": "point defect", "of": {"defect": "Se on P's site", "site": ["P", "2e", 0.2837, 0.25, 0.9325]}, "method": {"name": "r²SCAN supercell at one k-point, searched from several starting structures in PBEsol, corrected for its size, and set against HSE06's band edges", "program": "VASP 6.6.1, with our DFT code for the band edges and the permittivity, and pydefect 0.10.1 for the correction", "known_error": "Twenty donors' levels were 0.15 eV from measured ones on average, but the seven deeper than 0.1 eV were 0.4 off and the worst 1.4; formation energies were 0.5 eV off for Schottky and Frenkel pairs, nearly all in halides, and a like calculation of neutral oxygen vacancies was 0.8 eV off; those tests had no host whose gap r²SCAN closes."}, "notes": ["Charges from +3 to −1 were calculated, in a supercell of 48 atoms whose images lie 9.9 Å apart. There, at one mean-value k-point, away from Γ, VASP relaxed 17 defect structures with PBEsol, and then, with r²SCAN, the best at each charge that the defect held. A relaxation stops, often at its first step in the second functional, once it is predicted to gain under 4 meV more in the first or 8 meV in the second, and that gain is counted. One that runs out of steps may have up to 50 meV left. The size correction (after Kumagai and Oba) uses a static permittivity of 15 to 20 by axis, from our DFT code's perturbation theory with r²SCAN. That functional gives this crystal next to no gap, so the permittivity is a rough one, from a coarse k-mesh that avoids the points of high symmetry, and with the response to a field in HSE06. Of two sites it is on the one that is lowest at a charge of +1, by 0.60 eV in PBEsol. Its other charges were started only there, and on another site its levels may differ."], "caution": "Some of these results are doubtful; see the notes after them.", "structure": {"cell": {"a": 4.967, "b": 9.854, "c": 5.771, "beta": 107.26}, "sites": [["La", "2e", 0.0807, 0.25, 0.3861], ["As", "4f", 0.2785, 0.5517, 0.3778], ["P", "2e", 0.2837, 0.25, 0.9325], ["P", "4f", 0.3841, 0.593, 0.0219]], "relaxed_in": "r²SCAN", "starting_structure": "a calculated one, made by putting other elements into a structure from the Materials Project or the Crystallography Open Database and relaxing it with the learned potential PET-OMat"}, "values": {"host_band_gap_eV": 0.09, "stable_charges": [1, -1], "further_charges_may_be_stable": true, "transition_levels": [{"charges": "+1/-1", "above_valence_band_eV": 0.03, "below_conduction_band_eV": 0.05}], "formation_energy_with_fermi_level_at_valence_band_top_eV": {"+1": 1.85, "-1": 1.92}, "formation_energy_with_fermi_level_in_mid_gap_eV": 1.88, "growth_for_these_energies": {"favours_the_defect": "most", "chemical_potentials_from_elements_at_0_K_eV": {"Se": -1.68, "P": -0.09}, "in_equilibrium_with": ["the phases into which the crystal would decompose, in its place", "elemental As", "solid LaAs₂ from the Materials Project", "solid LaP₅ from the Materials Project", "solid LaAsSe (structure by analogy)"]}}, "ground_state": {"method": "r²SCAN", "program": "our DFT code", "energy_above_hull_meV_per_atom": 11, "magnetic_order": "none"}, "notes_on_the_results": {"notes": ["Aligned by the mean electrostatic potential, HSE06's valence-band top lies 0.10 eV below r²SCAN's, and its conduction-band bottom 0.08 eV above r²SCAN's, whose bands overlap by 0.09 eV with the supercell's settings. Since its bands meet or nearly do, r²SCAN's edges needn't be the same states as HSE06's, so whatever rests on them is rough. Unless it is said below, a deep level stays put while those edges move, so its depth changes by that edge's shift.", "The level (+1/−1) takes more than one electron at once, but there the charge 0 lies 0.01 eV higher by a hydrogen-like estimate, so near that a negative U isn't shown.", "At a charge of +1, it has 2 P at 2.44 Å, where P had 2 P at 2.22 Å. At a charge of −1, it has 1 P at 2.30 Å, where P had 2 P at 2.22 Å (of which 1 P is now 3.56 Å away), and lies 0.3 Å off the site, and one P atom has moved 1.0 Å away from the defect's site.", "These energies put the crystal 11 meV per atom above its competing phases of other formulas, which is within the functional's error, so it is taken as level with them, which narrows the chemical potentials' range or fixes them.", "Much of the conduction-band bottom lies on La, whose 4f levels r²SCAN misplaces, so the defect's levels are less sure than usual.", "The level (+1/−1) lies so near the valence-band top that the charge +1 may not be stable. The level (+1/−1) lies so near the conduction-band bottom that the charge −1 may not be stable. Only the nearest neighbours are listed, so longer bonds may be left out.", "The remaining notes are on the crystal's structure and ground state.", "The ground state's bands, in r²SCAN, touch or overlap only slightly, and that functional can close a real gap."]}, "run_times": {"this_property": ["Our DFT code, r²SCAN single point (12 atoms, 40 k-points): 13 s on 4 vCPUs (Intel Xeon Platinum 8259CL).", "Our DFT code, HSE06 single point with band energies, 2 runs (12 atoms, 72 k-points): 3.0 min (bands at 5 k-points) and 4.8 min (bands at 4 k-points) on 16 vCPUs (AMD EPYC).", "Our DFT code, r²SCAN single point with band energies (12 atoms, 90 k-points, bands at 4 k-points): 10 s on 4 vCPUs (AMD EPYC 9R45).", "Our DFT code, r²SCAN DFPT permittivity and Born charges with their ground state (12 atoms, 40 k-points): 28 min on 4 vCPUs (Intel Xeon Platinum 8259CL).", "Our DFT code, HSE06 DFPT permittivity and Born charges with their ground state (12 atoms, 40 k-points): 54 min on 32 vCPUs (Intel Xeon).", "Our DFT code, r²SCAN DFPT Γ-point phonons with their ground state (12 atoms, 40 k-points): 45 min on 4 vCPUs (Intel Xeon 6975P-C).", "pydefect, finite-size charge corrections, 16 runs: 2 to 3 s each on 4 vCPUs (AMD EPYC), summing to 46 s.", "Its runs, timed or not, include those on the perfect crystal, and any on an element, but not those behind its hull of competing phases."]}}